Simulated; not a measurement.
{"formula": "TmZn3", "space_group": "Pnma", "property": "Bader charges", "method": {"name": "r²SCAN, with Bader's analysis of the density", "program": "our DFT code", "known_error": "In our tests on ten compounds of lanthanides with 4f in the core, our DFT code's charge on the lanthanide was 0.03 to 0.08 e higher than VASP's, and no other element's differed by more."}, "notes": ["Sites are numbered by element in the order of the structure's list, and are given only where an element's atoms differ by 0.05 e or more.", "A Bader charge is not an oxidation state: in a salt it's usually smaller, and in an alloy it also counts how the atoms share the space.", "Our own script averages the atoms' charges, and gives any maximum of the density on a bond between two like atoms of a non-metal or metalloid to those atoms.", "Electrons between the atoms, as in an electride, count as an atom's unless the density has a maximum there.", "The remaining notes are on the crystal's structure and ground state.", "Tm is calculated as trivalent, with its 4f electrons held in the core, so their moment and levels are left out. Its PAW file is pslibrary's, regenerated with an added f projector that was set by agreement with VASP."], "values": {"mean_charges_e": {"Tm": 1.54, "Zn": -0.51}, "charges_of_unlike_sites_e": {"Zn1": -0.56, "Zn2": -0.59, "Zn3": -0.4}, "mean_basin_volumes_Å3": {"Tm": 16.2, "Zn": 17.8}}, "structure": {"cell": {"a": 6.591, "b": 4.274, "c": 9.872}, "sites": [["Tm", "4c", 0.2206, 0.25, 0.1631], ["Zn", "4c", 0.0809, 0.25, 0.8532], ["Zn", "4c", 0.2804, 0.25, 0.4569], ["Zn", "4c", 0.4618, 0.25, 0.896]], "relaxed_in": "r²SCAN", "starting_structure": "a calculated one from the Materials Project"}, "ground_state": {"method": "r²SCAN", "program": "our DFT code", "energy_above_hull_meV_per_atom": 0, "magnetic_order_without_4f_moments": "none"}, "run_times": {"this_property": ["Our DFT code, r²SCAN single point with Bader charges (16 atoms, 324 k-points): 27 s on 16 vCPUs (AMD EPYC)."]}}